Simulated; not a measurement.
{"formula": "Re3B", "space_group": "Cmcm", "property": "the elastic constants, and the bulk, shear and Young's moduli", "method": {"name": "small strains, starting from the crystal as relaxed in revPBE", "program": "our DFT code", "run_in": "revPBE", "as_run": ["Our DFT code strained the relaxed crystal, in revPBE."], "by_quantity": ["elastic constant C₁₁, elastic constant C₁₂, elastic constant C₁₃, elastic constant C₃₃, elastic constant C₄₄, elastic constant C₆₆: revPBE; from a calculation that gave no moduli"], "in_general": "The cell is strained slightly along each independent direction, its atoms are relaxed, and the elastic constants are read from the stresses, in the ground state's own method and magnetic order. The moduli are Hill's means for a dense polycrystal at 0 K. They say how a perfect crystal gives at first, and nothing of when it yields or breaks. Our DFT code, VASP or ABINIT gives the forces and stresses, and our own scripts fit the constants to them. Outside our DFT code they also relax the atoms, and they correct VASP's stress for its cutoff.", "caveats": ["This is the usual orthorhombic Re₃B. A monoclinic form has been made under high pressure, of which we have no coordinates."]}, "notes": ["Our DFT code strained the relaxed crystal, in revPBE."], "caution": "Some of these results are doubtful; see the notes after them.", "values": {"bulk_modulus_in_GPa": null, "shear_modulus_in_GPa": null, "Young's_modulus_in_GPa": null}, "structure": {"cell": {"a": 2.913, "b": 9.421, "c": 7.355}, "sites": [["Re", "4c", 0, 0.076, 0.25], ["Re", "8f", 0, 0.3669, 0.0653], ["B", "4c", 0, 0.7547, 0.25]], "relaxed_in": "revPBE", "starting_structure": "a measured one from the Crystallography Open Database"}, "notes_on_the_results": {"notes": ["Elastic constants in GPa (atoms relaxed under strains of about 2%, x along a and y in the plane of a and b): C₁₁ = 573, C₁₂ = 257, C₁₃ = 253, C₂₂ = 570, C₂₃ = 269, C₃₃ = 531, C₄₄ = −46.6, C₅₅ = 239, C₆₆ = 227.", "The crystal is mechanically unstable, and has no moduli: the strain ε₄ lowers its energy.", "A strain moves atoms by up to 0.10 Å, so a constant may depend on the strain's size."], "on_the_method": {"caveats": ["The crystal is mechanically unstable, and has no moduli: the strain ε₄ lowers its energy."]}}, "run_times": {"this_calculation": ["Our DFT code, revPBE relaxation in a fixed cell for the elastic constants, 7 runs (8 atoms, 4,761 k-points): from 17 s (3 steps) to 2.5 min (7 steps) on 16 vCPUs (AMD EPYC), summing to 10 min.", "Our DFT code, revPBE single point for the elastic constants (8 atoms, 4,761 k-points): 6 s on 16 vCPUs (AMD EPYC).", "Together these used 2.7 vCPU-hours."]}}